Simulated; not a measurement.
{"formula": "Zr3NbC2N2", "space_group": "R-3m", "property": "plasma frequency and Fermi velocity", "method": {"name": "r²SCAN", "program": "The DFT code and BoltzTraP2 26.3.1", "known_error": "In our tests on 28 metals, its plasma frequencies missed the measured ones by 13% in the median and were mostly too high, most of all in the magnets Fe and FeSn, at 1.7 and 2.6 times the measured."}, "notes": ["BoltzTraP2 interpolated the bands from 1456 irreducible k-points. The sums over the Fermi surface are at 300 K, without spin–orbit coupling. The plasma frequency is Drude's, unscreened. All electrons are taken to have one mean free path λ, which isn't calculated. Correlations that make electrons heavier are left out."], "structure": {"cell": {"a": 3.248, "c": 31.789}, "sites": [["Zr", "3a", 0, 0, 0], ["Zr", "6c", 0, 0, 0.248], ["Nb", "3b", 0, 0, 0.5], ["C", "6c", 0, 0, 0.1265], ["N", "6c", 0, 0, 0.3744]], "relaxed_in": "r²SCAN", "starting_structure": "a calculated one, made by putting other elements into a structure from the Materials Project or the Crystallography Open Database and relaxing it with the learned potential PET-OMat"}, "values": {"plasma_frequency_eV": 6.1, "rms_fermi_velocity_1e5_m_per_s": 7.54, "resistivity_times_mean_free_path_1e-16_ohm_m2": 10.4, "lowest_plasma_frequency_eV": 5.71, "highest_plasma_frequency_eV": 6.29, "resistivity_times_mean_free_path_along_best_axis_1e-16_ohm_m2": 9.91, "resistivity_times_mean_free_path_along_worst_axis_1e-16_ohm_m2": 11.7}, "ground_state": {"method": "r²SCAN", "program": "dft", "energy_above_hull_meV_per_atom": 6, "magnetic_order": "none"}, "notes_on_the_results": {"notes": ["The plasma frequency is 6.29 eV in the ab plane and 5.71 along c, with a root mean square of 6.10. On their own k-mesh, these sums have 0.30 states per eV and atom at the Fermi level.", "The resistivity times λ is 9.91 × 10⁻¹⁶ Ω m² in the ab plane and 11.7 along c, with a harmonic mean of 10.4."]}, "run_times": {"this_property": ["r²SCAN single point with band energies, 2 runs (8 atoms, 432 k-points): 11 s (bands at 88 k-points) and 12 s (bands at 198 k-points) on 4 vCPUs (AMD EPYC).", "r²SCAN single point with band energies, 5 runs (8 atoms, 432 k-points): from 8 s (bands at 515 k-points) to 14 s (bands at 1,456 k-points) on 16 vCPUs (AMD EPYC), summing to 50 s.", "BoltzTraP2, band interpolation and Boltzmann transport, 4 runs (8 atoms, 5 bands): from 13 s (88 irreducible k-points) to 26 s (1,456 irreducible k-points) on 4 vCPUs (AMD EPYC), summing to 67 s.", "Together these used 19 vCPU-minutes."]}}